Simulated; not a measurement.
{"formula": "CaEuAl3O7", "space_group": "P2_1", "property": "magnetic ground state among collinear orders", "method": {"name": "r²SCAN", "program": "dft", "known_error": "On compounds whose moments are Eu's in our tests, it told rightly whether a magnet has a net moment or is an antiferromagnet in 40 of 65, gave a net moment to 25 of the 51 antiferromagnets, and gave moments to all 6 that have no magnetic order. Its competing phases and elements may have used any of our builds. Put on one zero, their energies agreed within 0.13 meV per atom in nine of ten, but about one magnetic run in fifty ended in another state."}, "notes": ["The moments are spins alone, and a site's is that within a sphere whose radius is about 0.4 of its atom's shortest bond.", "A label such as O2 counts that element's sites, in the structure's order.", "r²SCAN puts Eu's filled 4f levels too high, which narrows the gap of a compound of divalent Eu or closes it, and its volume can be 5% too small. It also binds trivalent Eu too weakly, by about 0.6 eV for each Eu atom beyond its usual error, in our test against measurement.", "Beside the open 4f shell of trivalent Ce, Eu or Yb, the gap in r²SCAN usually opens at the 4f levels, and was 4 to 8 times too narrow in our tests on five oxides."], "caution": "Some of these results are doubtful; see the notes after them.", "structure": {"cell": {"a": 5.092, "b": 7.72, "c": 7.729, "beta": 89.69}, "sites": [["Ca", "2a", 0.023, 0, 0.4203], ["Eu", "2a", 0.0051, 0.6801, 0.0939], ["Al", "2a", 0.4549, 0.4859, 0.8923], ["Al", "2a", 0.463, 0.1982, 0.6054], ["Al", "2a", 0.5013, 0.8413, 0.7584], ["O", "2a", 0.1974, 0.6983, 0.3786], ["O", "2a", 0.2047, 0.9816, 0.099], ["O", "2a", 0.2843, 0.4212, 0.0826], ["O", "2a", 0.3044, 0.6878, 0.8636], ["O", "2a", 0.3037, 0.008, 0.6773], ["O", "2a", 0.3124, 0.3535, 0.7375], ["O", "2a", 0.3228, 0.2349, 0.4033]], "relaxed_in": "r²SCAN", "starting_structure": "a guess, made by putting other elements into another crystal's structure, and relaxing or resizing it with learned potentials"}, "values": {"magnetic_order": "ferromagnetic", "kind_of_order_is_decided_in_this_method": false, "net_moment_μB_per_formula_unit": 6.0, "magnetisation_T": 0.46, "site_moments_μB": {"Eu": 5.98, "O2": -0.05}, "list_of_orders": [{"order": "parallel spins", "energy_meV_per_magnetic_atom": 0}, {"order": "spins opposed in none of the Eu–Eu pairs at 4.12 Å, none at 5.09 Å and all at 7.37 Å", "energy_meV_per_magnetic_atom": 0.1}, {"order": "spins opposed in none of the Eu–Eu pairs at 4.12 Å, all at 5.09 Å and none at 7.37 Å", "energy_meV_per_magnetic_atom": 0.2}, {"order": "spins opposed in none of the Eu–Eu pairs at 4.12 Å, all at 5.09 Å and all at 7.37 Å", "energy_meV_per_magnetic_atom": 0.3}, {"order": "spins opposed in all of the Eu–Eu pairs at 4.12 Å, all at 5.09 Å and none at 7.37 Å", "energy_meV_per_magnetic_atom": 2.3}]}, "ground_state": {"method": "r²SCAN", "program": "dft", "energy_above_hull_meV_per_atom": 24}, "notes_on_the_results": {"notes": ["By their coarse meshes of k-points, the list's energies can be several meV off.", "Its Eu has a moment of about 6 μB, which marks it as trivalent, or nearly so. The real trivalent ion has no moment in its ground state, since its orbital moment, which is left out here, cancels its spin. r²SCAN also puts its one empty majority-spin 4f level at or just above the Fermi level, which closes any real gap or makes it far too narrow.", "The magnetic order is undecided, since the lowest states are too close to rank with confidence. One of them has opposed spins and no net moment, and the values are for another.", "This is the lowest state found from ten collinear starts. The list's distances and energies, per Eu, are from rougher runs with fewer k-points, on the structure relaxed from parallel spins. With the full k-points, and relaxed only where that promised a gain, the best other state lies 0.1 meV per Eu higher. In the rougher runs, an opposed order at +2.3 meV per Eu has a gap in r²SCAN that is 0.11 eV wider than parallel spins'. The list leaves out further states, from +1.3 up."]}}